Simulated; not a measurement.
{"formula": "Ba2TbAg5S6", "space_group": "C2/m", "property": "relaxed structure and formation energy", "method": {"name": "r²SCAN", "program": "our DFT code", "known_error": "On compounds of trivalent lanthanides with 4f in the core in our tests, it missed measured volumes by 1.5% and five formation enthalpies by 0.1 eV per atom on average. Its competing phases and elements may have used any of our builds. Put on one zero, their energies agreed within 0.13 meV per atom in nine of ten, but about one magnetic run in fifty ended in another state."}, "notes": ["A learned potential took the relaxation's first steps, and DFT finished it. No distortion of lower symmetry was looked for, except any that an order of spins or orbitals brings, so the crystal may be unstable against one.", "The hull is built from a list of measured and predicted phases of these elements, in the same method. Most of those were relaxed by a learned potential and then loosely by DFT, which in a few left the potential's cell as it was.", "A label such as Ag1 counts that element's sites, in the structure's order.", "Our list of phases has no other structure of this formula, so none was compared.", "Tb is calculated as trivalent, with its 4f electrons held in the core, so their moment and levels are left out. Its PAW file is pslibrary's, regenerated with an added f projector that was set by agreement with VASP.", "Holding 4f in the core leaves false steps in formation energy from one lanthanide to the next. The energy above the hull mostly cancels these steps. A frozen 4f shell overstates the lanthanides' contraction. In our r²SCAN tests against measured cells, insulators' volumes were typically 2% too large with Pr or Nd and 1 to 2% too small with Dy to Tm, against 0.5% too large with Y, La or Lu.", "r²SCAN puts Cu's and Ag's filled d levels too high, so such a compound's gap is typically 0.6 to 1.1 eV too narrow, and can close."], "structure": {"cell": {"a": 13.963, "b": 4.187, "c": 11.209, "beta": 95.06}, "sites": [["Ag", "2a", 0, 0, 0], ["Ag", "4i", 0.0186, 0, 0.2529], ["Ag", "4i", 0.3557, 0, 0.0415], ["Ba", "4i", 0.2534, 0, 0.704], ["Tb", "2d", 0, 0.5, 0.5], ["S", "4i", 0.1258, 0, 0.4526], ["S", "4i", 0.1584, 0, 0.1008], ["S", "4i", 0.4126, 0, 0.2666]], "relaxed_in": "r²SCAN", "before_relaxation": {"source": "a guess, made by putting other elements into another crystal's structure, and relaxing or resizing it with learned potentials", "space_group": "C2/m", "cell": {"a": 13.994, "b": 4.186, "c": 11.21, "beta": 95.2}, "sites": [["Ag", "2a", 0, 0, 0], ["Ag", "4i", 0.017, 0, 0.2559], ["Ag", "4i", 0.3543, 0, 0.0421], ["Ba", "4i", 0.2535, 0, 0.7043], ["Tb", "2d", 0, 0.5, 0.5], ["S", "4i", 0.1251, 0, 0.4528], ["S", "4i", 0.1571, 0, 0.1003], ["S", "4i", 0.4119, 0, 0.267]]}}, "values": {"formation_energy_eV_per_atom": -1.245, "energy_above_hull_meV_per_atom": 0, "band_gap_eV": 1.6, "gap_is_direct": false, "least_direct_gap_eV": 1.83, "density_g_per_cm3": 5.93, "volume_Å3_per_atom": 23.31, "magnetic_order_without_4f_moments": "none", "dimensions_of_bonding": 3, "is_polar": false, "nearest_neighbours_Å": {"Ag–S": 2.39, "Tb–S": 2.79, "Ba–S": 3.16}, "neighbours": {"Ag1": "2 S at 2.39 Å (180° apart) and 6 Ag (2 at 2.82 and 4 at 2.97 Å)", "Ag2": "4 S (3 at 2.58 and 1 at 2.70 Å) and 1 Ag at 2.82 Å [AgS₄, with angles of 99, 104, 109 and 119°]", "Ag3": "4 S (1 at 2.58, 2 at 2.63 and 1 at 2.89 Å) and 2 Ag at 2.97 Å [AgS₄, with angles of 90, 97, 106 and 126°]", "Ba": "7 S (2 at 3.16, 3 at 3.20 and 2 at 3.29 Å)", "Tb": "6 S (2 at 2.79 and 4 at 2.81 Å) [TbS₆ octahedron, angles 84 to 96°]", "S1": "1 Ag at 2.58 Å, 2 Tb at 2.81 Å and 3 Ba (1 at 3.20 and 2 at 3.29 Å)", "S2": "5 Ag at 2.39 to 2.89 Å and 2 Ba at 3.20 Å", "S3": "3 Ag at 2.58 Å, 1 Tb at 2.79 Å and 2 Ba at 3.16 Å"}, "shortest_distances_of_other_pairs_Å": {"Ag–Tb": 3.5, "Ag–Ba": 3.8}, "lowest_mixture_of_other_formulas": [{"formula": "BaTbAgS3", "space_group": "Cmcm", "share_of_atoms": 0.429, "formation_energy_eV_per_atom": -1.91, "structure_is_from": "OQMD"}, {"formula": "BaAg8S5", "space_group": "P2_1/m", "share_of_atoms": 0.333, "formation_energy_eV_per_atom": -0.473, "structure_is_from": "the Materials Project"}, {"formula": "BaAg2S2", "space_group": "R-3", "share_of_atoms": 0.238, "formation_energy_eV_per_atom": -1.079, "structure_is_from": "our own calculations"}], "energy_above_that_mixture_meV_per_atom": -11}, "notes_on_the_results": {"notes": ["Through its 2 S, Ag1 shares corners with 8 Ag (Ag–S–Ag 67 to 139°) and 4 Ba. Through its 4 S, Ag2 shares edges with 3 Ba and 2 Tb, and corners with 8 Ag (Ag–S–Ag 67 to 154°) and 3 Ba. Through its 4 S, Ag3 shares edges with 2 Ag and 3 Ba, and corners with 10 Ag (Ag–S–Ag 72 to 154°), 2 Ba and 1 Tb. Through its 7 S, Ba shares faces with 2 Ba, edges with 6 Ag, 2 Ba and 3 Tb, and corners with 7 Ag and 2 Tb. Through its 6 S, Tb shares edges with 4 Ag, 6 Ba and 2 Tb, and corners with 2 Ag and 4 Ba.", "The formation energy is relative to fcc Ag, bcc Ba, hcp Tb (taken without spin, though weak 5d moments would lower that metal by about 20 meV per atom in r²SCAN with 4f frozen) and orthorhombic S₈.", "The BaAg₂S₂ in the mixture lies 27 meV per atom below a measured form, which is in space group P-3m1 (COD 1509711).", "The relaxed crystal is itself among the listed phases, one built by analogy with a form of Ba₂YAg₅S₆.", "No moments survive from a start with parallel spins.", "The band gap is indirect, from Γ to the zone-boundary point k = (1, 0, −0.5). The least direct gap lies at the zone-boundary point k = (1, 0, −0.5). Here k is in the reciprocal axes of the conventional cell."]}, "run_times": {"relaxation_and_ground_state": ["The learned potential PET-OMat, first guess at the structure, which DFT may not use (14 atoms): 13 s on 4 vCPUs (AMD EPYC).", "Our DFT code, r²SCAN single point (14 atoms, 36 k-points, spin-polarised): 35 s on 4 vCPUs (Intel Xeon).", "Our DFT code, r²SCAN single point (14 atoms, 144 k-points): 11 s on 16 vCPUs (Intel Xeon).", "Our DFT code, r²SCAN relaxation (14 atoms, 36 k-points, 6 steps): 18 s on 16 vCPUs (Intel Xeon).", "Our DFT code, r²SCAN single point with band energies (14 atoms, 36 k-points, bands at 63 k-points): 20 s on 16 vCPUs (Intel Xeon).", "Our DFT code, r²SCAN single point with band energies (14 atoms, 36 k-points, bands at 10 k-points): 19 s on 4 vCPUs (Intel Xeon).", "Together these used 18 vCPU-minutes."]}}